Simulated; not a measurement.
{"material": "amorphous Pr₀.₇La₀.₃O₀.₉₁N₀.₃₉ on GaN", "family": "amorphous insulators on GaN and silicon carbide", "design": {"channel": "GaN", "host": "Pr", "guest": "La", "share": 0.3, "nitrogen": 0.3}, "what": "one periodic stack of partly crystallised Pr₀.₇La₀.₃O₀.₉₁N₀.₃₉ and GaN(0001), with two interfaces", "formula": "Ga120La13Pr30H18N139O45", "method": "Quenched from the melt with the learned potential PET-MAD, and partly relaxed in r²SCAN (our DFT code) with the channel's inner planes held. The barriers use this stack's line-up, HSE06 edges for the channel, and dielectric-dependent PBE0 edges for the vibrating glass. The channel is two mirrored halves, whose backs are capped with hydrogen and face each other across a gap.", "check_against_measurements": {"summary": "Barriers for holes were compared with 18 photoemission values from three groups, mostly of simple oxides on GaN. A change of insulator within one group's values was 0.63 eV off, against 1.03 eV for predicting no change, but among the metal oxides alone it was hardly better than predicting no change. Barriers for electrons failed the same check (1.6 eV off, no better than no change), and oxynitrides, the interface's own dipole and the other properties are unchecked.", "properties": {"barrier for holes": {"bar": "missed, with an error in a change of 0.63 eV, where 0.5 was allowed and predicting no change gives 1.03", "least_change_taken_as_resolved": "0.65 eV"}}, "failed": {"barrier for electrons": "an error in a change of 1.63 eV, against a bar of 0.50 and 1.60 for predicting no change"}}, "known_limit": "Against 12 measured cases on GaN and SiC, ten of this method's conduction edges were within about 0.8 eV, as often high as low. MgO's was about 3 eV too low, and that of an oxide of Al and Ti 1.5 eV too high. So a change in the barrier for electrons between insulators was no better than predicting none. Where our DFT code holds a lanthanide's 4f shell in the core, it uses pslibrary's PAW files with an added f projector. That projector was set by agreement with VASP, so a repeat in VASP isn't wholly independent.", "caveats": ["The learned potential treated Pr as La. DFT has Pr with its 4f shell in the core, so the edges leave out any 4f levels.", "By our own rule, a cell is partly crystallised if its cations' strongest Bragg peak is over half a perfect crystal's. Glassy ones have 0.15 to 0.4 of it, and some lie between.", "The hybrid's gaps of these glasses can miss those of real films by about 2 eV either way. Silica's is 9.9 eV against a measured 8.9 (Afanas'ev and Stesmans, 2000), and MgO's barriers on GaN are 2.3 eV for holes and 0.1 for electrons, against a measured 1.2 and 2.8 (Supardan and colleagues, 2019)."], "quench_ps": 13.8, "partly_crystallised": true, "strongest_bragg_peak_of_the_cations": 0.611, "barriers_ev": {"electrons": 0.945, "holes": -1.269}, "r2scan_gap_at_one_k_point_ev": 0.807, "largest_force_left_ev_angstrom": 0.703, "structure_from_learned_potential": {"lattice_angstrom": [[9.567, 5.524, 0.0], [-9.567, 5.524, 0.0], [0.0, 0.0, 49.977]], "sites_fractional": [["Ga", 0.9775, 0.4774, 0.5629], ["Ga", 0.1648, 0.8219, 0.5634], ["Ga", 0.0159, 0.0029, 0.5611], ["Ga", 0.1593, 0.3254, 0.562], ["Ga", 0.3358, 0.662, 0.5655], ["Ga", 0.3495, 0.1831, 0.5621], ["Ga", 0.5052, 0.5055, 0.5551], ["Ga", 0.6786, 0.8561, 0.5623], ["Ga", 0.4992, 0.9995, 0.5537], ["Ga", 0.6951, 0.3399, 0.5622], ["Ga", 0.8336, 0.6633, 0.566], ["Ga", 0.8223, 0.1437, 0.5609], ["N", 0.1626, 0.652, 0.5516], ["N", 0.3308, 0.0009, 0.5503], ["N", 0.1795, 0.1718, 0.5484], ["N", 0.3313, 0.4949, 0.5493], ["N", 0.4997, 0.8316, 0.5485], ["N", 0.5202, 0.343, 0.549], ["N", 0.6713, 0.6783, 0.5511], ["N", 0.8493, 0.9978, 0.5458], ["N", 0.667, 0.1644, 0.5472], ["N", 0.8378, 0.5111, 0.5466], ["N", 0.0024, 0.8276, 0.5501], ["N", 0.9912, 0.3205, 0.5486], ["Ga", 0.1653, 0.6637, 0.5111], ["Ga", 0.3301, 0.9996, 0.5092], ["Ga", 0.1673, 0.1672, 0.5095], ["Ga", 0.3309, 0.4992, 0.5093], ["Ga", 0.4998, 0.8305, 0.5089], ["Ga", 0.5029, 0.3332, 0.509], ["Ga", 0.6709, 0.6707, 0.5098], ["Ga", 0.8358, 0.0001, 0.5082], ["Ga", 0.6688, 0.1686, 0.5081], ["Ga", 0.8345, 0.5025, 0.5089], ["Ga", 0.9994, 0.8317, 0.5106], ["Ga", 0.9989, 0.3322, 0.5096], ["N", 0.0, 0.5, 0.4966], ["N", 0.1667, 0.8333, 0.4966], ["N", 0.0, 0.0, 0.4966], ["N", 0.1667, 0.3333, 0.4966], ["N", 0.3333, 0.6667, 0.4966], ["N", 0.3333, 0.1667, 0.4966], ["N", 0.5, 0.5, 0.4966], ["N", 0.6667, 0.8333, 0.4966], ["N", 0.5, 0.0, 0.4966], ["N", 0.6667, 0.3333, 0.4966], ["N", 0.8333, 0.6667, 0.4966], ["N", 0.8333, 0.1667, 0.4966], ["Ga", 0.0, 0.5, 0.4575], ["Ga", 0.1667, 0.8333, 0.4575], ["Ga", 0.0, 0.0, 0.4575], ["Ga", 0.1667, 0.3333, 0.4575], ["Ga", 0.3333, 0.6667, 0.4575], ["Ga", 0.3333, 0.1667, 0.4575], ["Ga", 0.5, 0.5, 0.4575], ["Ga", 0.6667, 0.8333, 0.4575], ["Ga", 0.5, 0.0, 0.4575], ["Ga", 0.6667, 0.3333, 0.4575], ["Ga", 0.8333, 0.6667, 0.4575], ["Ga", 0.8333, 0.1667, 0.4575], ["N", 0.1667, 0.6667, 0.4447], ["N", 0.3333, 1.0, 0.4447], ["N", 0.1667, 0.1667, 0.4447], ["N", 0.3333, 0.5, 0.4447], ["N", 0.5, 0.8333, 0.4447], ["N", 0.5, 0.3333, 0.4447], ["N", 0.6667, 0.6667, 0.4447], ["N", 0.8333, 1.0, 0.4447], ["N", 0.6667, 0.1667, 0.4447], ["N", 0.8333, 0.5, 0.4447], ["N", 0.0, 0.8333, 0.4447], ["N", 1.0, 0.3333, 0.4447], ["Ga", 0.1667, 0.6667, 0.4055], ["Ga", 0.3333, 1.0, 0.4055], ["Ga", 0.1667, 0.1667, 0.4055], ["Ga", 0.3333, 0.5, 0.4055], ["Ga", 0.5, 0.8333, 0.4055], ["Ga", 0.5, 0.3333, 0.4055], ["Ga", 0.6667, 0.6667, 0.4055], ["Ga", 0.8333, 1.0, 0.4055], ["Ga", 0.6667, 0.1667, 0.4055], ["Ga", 0.8333, 0.5, 0.4055], ["Ga", 0.0, 0.8333, 0.4055], ["Ga", 1.0, 0.3333, 0.4055], ["N", 0.0, 0.5, 0.3927], ["N", 0.1667, 0.8333, 0.3927], ["N", 0.0, 0.0, 0.3927], ["N", 0.1667, 0.3333, 0.3927], ["N", 0.3333, 0.6667, 0.3927], ["N", 0.3333, 0.1667, 0.3927], ["N", 0.5, 0.5, 0.3927], ["N", 0.6667, 0.8333, 0.3927], ["N", 0.5, 0.0, 0.3927], ["N", 0.6667, 0.3333, 0.3927], ["N", 0.8333, 0.6667, 0.3927], ["N", 0.8333, 0.1667, 0.3927], ["Ga", 0.0, 0.5, 0.3535], ["Ga", 0.1667, 0.8333, 0.3535], ["Ga", 0.0, 0.0, 0.3535], ["Ga", 0.1667, 0.3333, 0.3535], ["Ga", 0.3333, 0.6667, 0.3535], ["Ga", 0.3333, 0.1667, 0.3535], ["Ga", 0.5, 0.5, 0.3535], ["Ga", 0.6667, 0.8333, 0.3535], ["Ga", 0.5, 0.0, 0.3535], ["Ga", 0.6667, 0.3333, 0.3535], ["Ga", 0.8333, 0.6667, 0.3535], ["Ga", 0.8333, 0.1667, 0.3535], ["N", 0.1667, 0.6667, 0.3407], ["N", 0.3333, 1.0, 0.3407], ["N", 0.1667, 0.1667, 0.3407], ["N", 0.3333, 0.5, 0.3407], ["N", 0.5, 0.8333, 0.3407], ["N", 0.5, 0.3333, 0.3407], ["N", 0.6667, 0.6667, 0.3407], ["N", 0.8333, 1.0, 0.3407], ["N", 0.6667, 0.1667, 0.3407], ["N", 0.8333, 0.5, 0.3407], ["N", 0.0, 0.8333, 0.3407], ["N", 1.0, 0.3333, 0.3407], ["H", 0.3333, 1.0, 0.3203], ["H", 0.1667, 0.1667, 0.3203], ["H", 0.3333, 0.5, 0.3203], ["H", 0.5, 0.8333, 0.3203], ["H", 0.6667, 0.6667, 0.3203], ["H", 0.6667, 0.1667, 0.3203], ["H", 0.8333, 0.5, 0.3203], ["H", 0.0, 0.8333, 0.3203], ["H", 1.0, 0.3333, 0.3203], ["Ga", 0.0006, 0.5028, 0.0075], ["Ga", 0.1632, 0.8516, 0.0014], ["Ga", 0.0187, 0.0034, 0.0009], ["Ga", 0.1741, 0.3391, 0.9989], ["Ga", 0.3323, 0.6755, 0.0001], ["Ga", 0.314, 0.1433, 0.0003], ["Ga", 0.5007, 0.495, 0.9972], ["Ga", 0.6695, 0.8349, 0.9946], ["Ga", 0.498, 0.9986, 0.0006], ["Ga", 0.6611, 0.3256, 0.0072], ["Ga", 0.8297, 0.6672, 0.9988], ["Ga", 0.8402, 0.1672, 0.9995], ["N", 0.1629, 0.6758, 0.0125], ["N", 0.3366, 0.9972, 0.0158], ["N", 0.1698, 0.1759, 0.0146], ["N", 0.3384, 0.5072, 0.0114], ["N", 0.5052, 0.8359, 0.0123], ["N", 0.4904, 0.3218, 0.0111], ["N", 0.6628, 0.6639, 0.0111], ["N", 0.8418, 0.9999, 0.0107], ["N", 0.6709, 0.1639, 0.0131], ["N", 0.8285, 0.4972, 0.0123], ["N", 0.9904, 0.8268, 0.0148], ["N", 0.0049, 0.3373, 0.0127], ["Ga", 0.1692, 0.6705, 0.0528], ["Ga", 0.3343, 0.0, 0.0535], ["Ga", 0.1666, 0.1677, 0.0528], ["Ga", 0.3344, 0.501, 0.0511], ["Ga", 0.502, 0.8337, 0.0513], ["Ga", 0.4958, 0.3322, 0.0521], ["Ga", 0.6656, 0.6673, 0.0506], ["Ga", 0.8338, 0.998, 0.0508], ["Ga", 0.6669, 0.1637, 0.0529], ["Ga", 0.8327, 0.5019, 0.0535], ["Ga", 0.9986, 0.8326, 0.053], ["Ga", 0.001, 0.3312, 0.0526], ["N", 0.0, 0.5, 0.0648], ["N", 0.1667, 0.8333, 0.0648], ["N", 0.0, 0.0, 0.0648], ["N", 0.1667, 0.3333, 0.0648], ["N", 0.3333, 0.6667, 0.0648], ["N", 0.3333, 0.1667, 0.0648], ["N", 0.5, 0.5, 0.0648], ["N", 0.6667, 0.8333, 0.0648], ["N", 0.5, 0.0, 0.0648], ["N", 0.6667, 0.3333, 0.0648], ["N", 0.8333, 0.6667, 0.0648], ["N", 0.8333, 0.1667, 0.0648], ["Ga", 0.0, 0.5, 0.1039], ["Ga", 0.1667, 0.8333, 0.1039], ["Ga", 0.0, 0.0, 0.1039], ["Ga", 0.1667, 0.3333, 0.1039], ["Ga", 0.3333, 0.6667, 0.1039], ["Ga", 0.3333, 0.1667, 0.1039], ["Ga", 0.5, 0.5, 0.1039], ["Ga", 0.6667, 0.8333, 0.1039], ["Ga", 0.5, 0.0, 0.1039], ["Ga", 0.6667, 0.3333, 0.1039], ["Ga", 0.8333, 0.6667, 0.1039], ["Ga", 0.8333, 0.1667, 0.1039], ["N", 0.1667, 0.6667, 0.1167], ["N", 0.3333, 1.0, 0.1167], ["N", 0.1667, 0.1667, 0.1167], ["N", 0.3333, 0.5, 0.1167], ["N", 0.5, 0.8333, 0.1167], ["N", 0.5, 0.3333, 0.1167], ["N", 0.6667, 0.6667, 0.1167], ["N", 0.8333, 1.0, 0.1167], ["N", 0.6667, 0.1667, 0.1167], ["N", 0.8333, 0.5, 0.1167], ["N", 0.0, 0.8333, 0.1167], ["N", 1.0, 0.3333, 0.1167], ["Ga", 0.1667, 0.6667, 0.1559], ["Ga", 0.3333, 1.0, 0.1559], ["Ga", 0.1667, 0.1667, 0.1559], ["Ga", 0.3333, 0.5, 0.1559], ["Ga", 0.5, 0.8333, 0.1559], ["Ga", 0.5, 0.3333, 0.1559], ["Ga", 0.6667, 0.6667, 0.1559], ["Ga", 0.8333, 1.0, 0.1559], ["Ga", 0.6667, 0.1667, 0.1559], ["Ga", 0.8333, 0.5, 0.1559], ["Ga", 0.0, 0.8333, 0.1559], ["Ga", 1.0, 0.3333, 0.1559], ["N", 0.0, 0.5, 0.1687], ["N", 0.1667, 0.8333, 0.1687], ["N", 0.0, 0.0, 0.1687], ["N", 0.1667, 0.3333, 0.1687], ["N", 0.3333, 0.6667, 0.1687], ["N", 0.3333, 0.1667, 0.1687], ["N", 0.5, 0.5, 0.1687], ["N", 0.6667, 0.8333, 0.1687], ["N", 0.5, 0.0, 0.1687], ["N", 0.6667, 0.3333, 0.1687], ["N", 0.8333, 0.6667, 0.1687], ["N", 0.8333, 0.1667, 0.1687], ["Ga", 0.0, 0.5, 0.2079], ["Ga", 0.1667, 0.8333, 0.2079], ["Ga", 0.0, 0.0, 0.2079], ["Ga", 0.1667, 0.3333, 0.2079], ["Ga", 0.3333, 0.6667, 0.2079], ["Ga", 0.3333, 0.1667, 0.2079], ["Ga", 0.5, 0.5, 0.2079], ["Ga", 0.6667, 0.8333, 0.2079], ["Ga", 0.5, 0.0, 0.2079], ["Ga", 0.6667, 0.3333, 0.2079], ["Ga", 0.8333, 0.6667, 0.2079], ["Ga", 0.8333, 0.1667, 0.2079], ["N", 0.1667, 0.6667, 0.2207], ["N", 0.3333, 1.0, 0.2207], ["N", 0.1667, 0.1667, 0.2207], ["N", 0.3333, 0.5, 0.2207], ["N", 0.5, 0.8333, 0.2207], ["N", 0.5, 0.3333, 0.2207], ["N", 0.6667, 0.6667, 0.2207], ["N", 0.8333, 1.0, 0.2207], ["N", 0.6667, 0.1667, 0.2207], ["N", 0.8333, 0.5, 0.2207], ["N", 0.0, 0.8333, 0.2207], ["N", 1.0, 0.3333, 0.2207], ["H", 0.3333, 1.0, 0.2411], ["H", 0.1667, 0.1667, 0.2411], ["H", 0.3333, 0.5, 0.2411], ["H", 0.5, 0.8333, 0.2411], ["H", 0.6667, 0.6667, 0.2411], ["H", 0.6667, 0.1667, 0.2411], ["H", 0.8333, 0.5, 0.2411], ["H", 0.0, 0.8333, 0.2411], ["H", 1.0, 0.3333, 0.2411], ["N", 0.8844, 0.7463, 0.8019], ["Pr", 0.019, 0.637, 0.6292], ["N", 0.1561, 0.6113, 0.8036], ["Pr", 0.0184, 0.3231, 0.9317], ["O", 0.3989, 0.2279, 0.598], ["N", 0.7813, 0.7357, 0.9024], ["O", 0.2233, 0.4233, 0.7698], ["La", 0.3112, 0.7577, 0.6966], ["N", 0.8373, 0.7772, 0.6996], ["Pr", 0.707, 0.5092, 0.9272], ["N", 0.3833, 0.671, 0.6016], ["O", 0.3114, 0.2517, 0.7399], ["O", 0.2981, 0.5595, 0.6772], ["O", 0.8228, 0.1783, 0.6658], ["Pr", 0.5357, 0.8823, 0.621], ["N", 0.1171, 0.0016, 0.8576], ["N", 0.6706, 0.8463, 0.9568], ["O", 0.2238, 0.5054, 0.9128], ["Pr", 0.4742, 0.4447, 0.858], ["Pr", 0.781, 0.288, 0.7493], ["O", 0.8477, 0.1892, 0.9632], ["O", 0.0679, 0.8106, 0.9166], ["N", 0.5485, 0.1013, 0.7563], ["La", 0.0486, 0.3757, 0.6847], ["O", 0.6803, 0.8417, 0.6499], ["O", 0.2461, 0.8035, 0.8608], ["La", 0.776, 0.2932, 0.873], ["O", 0.1229, 0.3119, 0.5982], ["Pr", 0.1508, 0.589, 0.7555], ["Pr", 0.6525, 0.033, 0.9376], ["O", 0.1865, 0.3372, 0.9624], ["N", 0.5506, 0.4876, 0.7117], ["Pr", 0.2839, 0.6219, 0.8745], ["O", 0.3084, 0.6956, 0.9642], ["O", 0.0172, 0.3849, 0.7303], ["O", 0.5353, 0.4518, 0.8116], ["Pr", 0.5813, 0.1308, 0.6769], ["Pr", 0.5515, 0.6454, 0.68], ["La", 0.5381, 0.228, 0.8032], ["N", 0.8119, 0.6414, 0.6046], ["O", 0.0572, 0.6609, 0.6779], ["Pr", 0.3102, 0.0357, 0.7497], ["O", 0.8591, 0.5384, 0.7437], ["La", 0.4505, 0.4967, 0.7534], ["O", 0.8158, 0.3809, 0.9168], ["O", 0.4779, 0.0226, 0.9649], ["O", 0.4705, 0.0398, 0.6383], ["La", 0.3517, 0.8414, 0.8157], ["Pr", 0.9134, 0.8779, 0.9386], ["O", 0.0616, 0.9758, 0.757], ["Pr", 0.6699, 0.852, 0.8809], ["Pr", 0.0718, 0.9806, 0.8088], ["O", 0.8063, 0.9414, 0.8424], ["La", 0.0717, 0.1953, 0.7471], ["O", 0.506, 0.4675, 0.9604], ["Pr", 0.7809, 0.1068, 0.8149], ["N", 0.4739, 0.453, 0.6503], ["O", 0.3637, 0.0723, 0.9148], ["Pr", 0.8584, 0.8558, 0.6217], ["O", 0.4626, 0.8085, 0.9085], ["N", 0.4966, 0.6634, 0.8544], ["La", 0.2515, 0.0288, 0.6217], ["O", 0.0589, 0.45, 0.6391], ["Pr", 0.7788, 0.5342, 0.6993], ["O", 0.809, 0.1049, 0.8984], ["Pr", 0.3106, 0.2381, 0.9344], ["O", 0.8543, 0.5234, 0.8574], ["N", 0.5695, 0.1385, 0.8443], ["O", 0.0514, 0.0107, 0.5976], ["Pr", 0.3434, 0.2832, 0.6921], ["O", 0.4862, 0.3874, 0.9035], ["La", 0.4397, 0.633, 0.9399], ["N", 0.0834, 0.1826, 0.6947], ["O", 0.6456, 0.7194, 0.7651], ["O", 0.5769, 0.8888, 0.799], ["O", 0.9436, 0.2798, 0.846], ["N", 0.8264, 0.3678, 0.5926], ["Pr", 0.9003, 0.2405, 0.619], ["N", 0.7924, 0.3142, 0.7942], ["Pr", 0.1459, 0.39, 0.8141], ["Pr", 0.6594, 0.7255, 0.8125], ["O", 0.1841, 0.8196, 0.6007], ["O", 0.8117, 0.0696, 0.7368], ["O", 0.0897, 0.1566, 0.9168], ["O", 0.7013, 0.3687, 0.6631], ["O", 0.0091, 0.16, 0.7974], ["Pr", 0.6152, 0.4076, 0.623], ["N", 0.7354, 0.0037, 0.5927], ["O", 0.0497, 0.8711, 0.6461], ["O", 0.1938, 0.8032, 0.73], ["O", 0.8471, 0.6707, 0.9623], ["N", 0.1688, 0.9987, 0.9733], ["Pr", 0.9109, 0.5477, 0.8121], ["O", 0.2407, 0.3707, 0.8557], ["N", 0.3045, 0.0112, 0.8], ["O", 0.555, 0.9148, 0.6963], ["La", 0.2701, 0.869, 0.9387], ["Pr", 0.2883, 0.4737, 0.6274], ["Pr", 0.0802, 0.8798, 0.6916], ["O", 0.343, 0.0674, 0.6915], ["La", 0.3438, 0.0398, 0.8691], ["O", 0.377, 0.678, 0.7357], ["Pr", 0.5824, 0.9036, 0.7503], ["La", 0.033, 0.1472, 0.8712], ["Pr", 0.8657, 0.7545, 0.7534], ["Pr", 0.8242, 0.999, 0.6917], ["La", 0.9789, 0.7603, 0.8747]]}, "structure_after_r2scan": {"lattice_angstrom": [[9.567, 5.524, 0.0], [-9.567, 5.524, 0.0], [0.0, 0.0, 49.977]], "sites_fractional": [["Ga", 0.977, 0.4762, 0.563], ["Ga", 0.1606, 0.8195, 0.5637], ["Ga", 0.0121, 0.0017, 0.5618], ["Ga", 0.1585, 0.3248, 0.5625], ["Ga", 0.3372, 0.6653, 0.5656], ["Ga", 0.3475, 0.177, 0.5634], ["Ga", 0.5035, 0.506, 0.5563], ["Ga", 0.6725, 0.8565, 0.5624], ["Ga", 0.5002, 0.9988, 0.5553], ["Ga", 0.6932, 0.3398, 0.5631], ["Ga", 0.8272, 0.6591, 0.5659], ["Ga", 0.8194, 0.1462, 0.5609], ["N", 0.1615, 0.652, 0.5514], ["N", 0.3297, 0.9974, 0.5505], ["N", 0.1787, 0.1699, 0.5491], ["N", 0.3299, 0.4949, 0.5495], ["N", 0.4978, 0.8313, 0.5476], ["N", 0.5165, 0.3416, 0.55], ["N", 0.6687, 0.6786, 0.5506], ["N", 0.8466, 0.9983, 0.5463], ["N", 0.6644, 0.1653, 0.5471], ["N", 0.8358, 0.509, 0.5467], ["N", 0.9987, 0.8265, 0.5502], ["N", 0.9912, 0.32, 0.5485], ["Ga", 0.1652, 0.6636, 0.5114], ["Ga", 0.3305, 0.9991, 0.5098], ["Ga", 0.1675, 0.1671, 0.5101], ["Ga", 0.3308, 0.4993, 0.5098], ["Ga", 0.4995, 0.8311, 0.5089], ["Ga", 0.5028, 0.3333, 0.5099], ["Ga", 0.6703, 0.6709, 0.5102], ["Ga", 0.8357, 0.0001, 0.5087], ["Ga", 0.668, 0.1682, 0.5084], ["Ga", 0.8343, 0.5023, 0.5091], ["Ga", 0.9989, 0.8315, 0.5109], ["Ga", 0.9989, 0.332, 0.5098], ["N", 0.0, 0.5, 0.4966], ["N", 0.1667, 0.8333, 0.4966], ["N", 0.0, 0.0, 0.4966], ["N", 0.1667, 0.3333, 0.4966], ["N", 0.3333, 0.6667, 0.4966], ["N", 0.3333, 0.1667, 0.4966], ["N", 0.5, 0.5, 0.4966], ["N", 0.6667, 0.8333, 0.4966], ["N", 0.5, 0.0, 0.4966], ["N", 0.6667, 0.3333, 0.4966], ["N", 0.8333, 0.6667, 0.4966], ["N", 0.8333, 0.1667, 0.4966], ["Ga", 0.0, 0.5, 0.4575], ["Ga", 0.1667, 0.8333, 0.4575], ["Ga", 0.0, 0.0, 0.4575], ["Ga", 0.1667, 0.3333, 0.4575], ["Ga", 0.3333, 0.6667, 0.4575], ["Ga", 0.3333, 0.1667, 0.4575], ["Ga", 0.5, 0.5, 0.4575], ["Ga", 0.6667, 0.8333, 0.4575], ["Ga", 0.5, 0.0, 0.4575], ["Ga", 0.6667, 0.3333, 0.4575], ["Ga", 0.8333, 0.6667, 0.4575], ["Ga", 0.8333, 0.1667, 0.4575], ["N", 0.1667, 0.6667, 0.4447], ["N", 0.3333, 1.0, 0.4447], ["N", 0.1667, 0.1667, 0.4447], ["N", 0.3333, 0.5, 0.4447], ["N", 0.5, 0.8333, 0.4447], ["N", 0.5, 0.3333, 0.4447], ["N", 0.6667, 0.6667, 0.4447], ["N", 0.8333, 1.0, 0.4447], ["N", 0.6667, 0.1667, 0.4447], ["N", 0.8333, 0.5, 0.4447], ["N", 0.0, 0.8333, 0.4447], ["N", 1.0, 0.3333, 0.4447], ["Ga", 0.1667, 0.6667, 0.4055], ["Ga", 0.3333, 1.0, 0.4055], ["Ga", 0.1667, 0.1667, 0.4055], ["Ga", 0.3333, 0.5, 0.4055], ["Ga", 0.5, 0.8333, 0.4055], ["Ga", 0.5, 0.3333, 0.4055], ["Ga", 0.6667, 0.6667, 0.4055], ["Ga", 0.8333, 1.0, 0.4055], ["Ga", 0.6667, 0.1667, 0.4055], ["Ga", 0.8333, 0.5, 0.4055], ["Ga", 0.0, 0.8333, 0.4055], ["Ga", 1.0, 0.3333, 0.4055], ["N", 0.0, 0.5, 0.3927], ["N", 0.1667, 0.8333, 0.3927], ["N", 0.0, 0.0, 0.3927], ["N", 0.1667, 0.3333, 0.3927], ["N", 0.3333, 0.6667, 0.3927], ["N", 0.3333, 0.1667, 0.3927], ["N", 0.5, 0.5, 0.3927], ["N", 0.6667, 0.8333, 0.3927], ["N", 0.5, 0.0, 0.3927], ["N", 0.6667, 0.3333, 0.3927], ["N", 0.8333, 0.6667, 0.3927], ["N", 0.8333, 0.1667, 0.3927], ["Ga", 0.0, 0.5, 0.3535], ["Ga", 0.1667, 0.8333, 0.3535], ["Ga", 0.0, 0.0, 0.3535], ["Ga", 0.1667, 0.3333, 0.3535], ["Ga", 0.3333, 0.6667, 0.3535], ["Ga", 0.3333, 0.1667, 0.3535], ["Ga", 0.5, 0.5, 0.3535], ["Ga", 0.6667, 0.8333, 0.3535], ["Ga", 0.5, 0.0, 0.3535], ["Ga", 0.6667, 0.3333, 0.3535], ["Ga", 0.8333, 0.6667, 0.3535], ["Ga", 0.8333, 0.1667, 0.3535], ["N", 0.1667, 0.6667, 0.3407], ["N", 0.3333, 1.0, 0.3407], ["N", 0.1667, 0.1667, 0.3407], ["N", 0.3333, 0.5, 0.3407], ["N", 0.5, 0.8333, 0.3407], ["N", 0.5, 0.3333, 0.3407], ["N", 0.6667, 0.6667, 0.3407], ["N", 0.8333, 1.0, 0.3407], ["N", 0.6667, 0.1667, 0.3407], ["N", 0.8333, 0.5, 0.3407], ["N", 0.0, 0.8333, 0.3407], ["N", 1.0, 0.3333, 0.3407], ["H", 0.3333, 1.0, 0.3203], ["H", 0.1667, 0.1667, 0.3203], ["H", 0.3333, 0.5, 0.3203], ["H", 0.5, 0.8333, 0.3203], ["H", 0.6667, 0.6667, 0.3203], ["H", 0.6667, 0.1667, 0.3203], ["H", 0.8333, 0.5, 0.3203], ["H", 0.0, 0.8333, 0.3203], ["H", 1.0, 0.3333, 0.3203], ["Ga", 0.9999, 0.5033, 0.0065], ["Ga", 0.1617, 0.8515, 0.001], ["Ga", 0.0184, 0.0038, 0.0001], ["Ga", 0.172, 0.3401, 0.9982], ["Ga", 0.3322, 0.677, 1.0], ["Ga", 0.3132, 0.1434, 0.9996], ["Ga", 0.4995, 0.4964, 0.9973], ["Ga", 0.6691, 0.8354, 0.9938], ["Ga", 0.4969, 0.9995, 0.0005], ["Ga", 0.6608, 0.3256, 0.0059], ["Ga", 0.83, 0.6702, 0.9977], ["Ga", 0.8386, 0.1682, 0.999], ["N", 0.1619, 0.676, 0.0127], ["N", 0.3347, 0.9974, 0.0157], ["N", 0.1695, 0.1772, 0.0142], ["N", 0.3367, 0.5077, 0.0115], ["N", 0.5049, 0.837, 0.0124], ["N", 0.4905, 0.3226, 0.0112], ["N", 0.663, 0.6646, 0.0111], ["N", 0.8421, 0.0016, 0.0105], ["N", 0.67, 0.1646, 0.0134], ["N", 0.828, 0.4987, 0.0119], ["N", 0.9898, 0.8277, 0.0147], ["N", 0.0036, 0.3378, 0.0127], ["Ga", 0.1687, 0.6704, 0.0524], ["Ga", 0.3341, 0.0001, 0.0532], ["Ga", 0.1666, 0.168, 0.0523], ["Ga", 0.3341, 0.501, 0.0508], ["Ga", 0.5022, 0.834, 0.051], ["Ga", 0.4958, 0.332, 0.0517], ["Ga", 0.6658, 0.6676, 0.0502], ["Ga", 0.834, 0.9983, 0.0502], ["Ga", 0.6669, 0.1642, 0.0525], ["Ga", 0.8324, 0.502, 0.0527], ["Ga", 0.9983, 0.8326, 0.0526], ["Ga", 0.0009, 0.3315, 0.0522], ["N", 0.0, 0.5, 0.0648], ["N", 0.1667, 0.8333, 0.0648], ["N", 0.0, 0.0, 0.0648], ["N", 0.1667, 0.3333, 0.0648], ["N", 0.3333, 0.6667, 0.0648], ["N", 0.3333, 0.1667, 0.0648], ["N", 0.5, 0.5, 0.0648], ["N", 0.6667, 0.8333, 0.0648], ["N", 0.5, 0.0, 0.0648], ["N", 0.6667, 0.3333, 0.0648], ["N", 0.8333, 0.6667, 0.0648], ["N", 0.8333, 0.1667, 0.0648], ["Ga", 0.0, 0.5, 0.1039], ["Ga", 0.1667, 0.8333, 0.1039], ["Ga", 0.0, 0.0, 0.1039], ["Ga", 0.1667, 0.3333, 0.1039], ["Ga", 0.3333, 0.6667, 0.1039], ["Ga", 0.3333, 0.1667, 0.1039], ["Ga", 0.5, 0.5, 0.1039], ["Ga", 0.6667, 0.8333, 0.1039], ["Ga", 0.5, 0.0, 0.1039], ["Ga", 0.6667, 0.3333, 0.1039], ["Ga", 0.8333, 0.6667, 0.1039], ["Ga", 0.8333, 0.1667, 0.1039], ["N", 0.1667, 0.6667, 0.1167], ["N", 0.3333, 1.0, 0.1167], ["N", 0.1667, 0.1667, 0.1167], ["N", 0.3333, 0.5, 0.1167], ["N", 0.5, 0.8333, 0.1167], ["N", 0.5, 0.3333, 0.1167], ["N", 0.6667, 0.6667, 0.1167], ["N", 0.8333, 1.0, 0.1167], ["N", 0.6667, 0.1667, 0.1167], ["N", 0.8333, 0.5, 0.1167], ["N", 0.0, 0.8333, 0.1167], ["N", 1.0, 0.3333, 0.1167], ["Ga", 0.1667, 0.6667, 0.1559], ["Ga", 0.3333, 1.0, 0.1559], ["Ga", 0.1667, 0.1667, 0.1559], ["Ga", 0.3333, 0.5, 0.1559], ["Ga", 0.5, 0.8333, 0.1559], ["Ga", 0.5, 0.3333, 0.1559], ["Ga", 0.6667, 0.6667, 0.1559], ["Ga", 0.8333, 1.0, 0.1559], ["Ga", 0.6667, 0.1667, 0.1559], ["Ga", 0.8333, 0.5, 0.1559], ["Ga", 0.0, 0.8333, 0.1559], ["Ga", 1.0, 0.3333, 0.1559], ["N", 0.0, 0.5, 0.1687], ["N", 0.1667, 0.8333, 0.1687], ["N", 0.0, 0.0, 0.1687], ["N", 0.1667, 0.3333, 0.1687], ["N", 0.3333, 0.6667, 0.1687], ["N", 0.3333, 0.1667, 0.1687], ["N", 0.5, 0.5, 0.1687], ["N", 0.6667, 0.8333, 0.1687], ["N", 0.5, 0.0, 0.1687], ["N", 0.6667, 0.3333, 0.1687], ["N", 0.8333, 0.6667, 0.1687], ["N", 0.8333, 0.1667, 0.1687], ["Ga", 0.0, 0.5, 0.2079], ["Ga", 0.1667, 0.8333, 0.2079], ["Ga", 0.0, 0.0, 0.2079], ["Ga", 0.1667, 0.3333, 0.2079], ["Ga", 0.3333, 0.6667, 0.2079], ["Ga", 0.3333, 0.1667, 0.2079], ["Ga", 0.5, 0.5, 0.2079], ["Ga", 0.6667, 0.8333, 0.2079], ["Ga", 0.5, 0.0, 0.2079], ["Ga", 0.6667, 0.3333, 0.2079], ["Ga", 0.8333, 0.6667, 0.2079], ["Ga", 0.8333, 0.1667, 0.2079], ["N", 0.1667, 0.6667, 0.2207], ["N", 0.3333, 1.0, 0.2207], ["N", 0.1667, 0.1667, 0.2207], ["N", 0.3333, 0.5, 0.2207], ["N", 0.5, 0.8333, 0.2207], ["N", 0.5, 0.3333, 0.2207], ["N", 0.6667, 0.6667, 0.2207], ["N", 0.8333, 1.0, 0.2207], ["N", 0.6667, 0.1667, 0.2207], ["N", 0.8333, 0.5, 0.2207], ["N", 0.0, 0.8333, 0.2207], ["N", 1.0, 0.3333, 0.2207], ["H", 0.3333, 1.0, 0.2411], ["H", 0.1667, 0.1667, 0.2411], ["H", 0.3333, 0.5, 0.2411], ["H", 0.5, 0.8333, 0.2411], ["H", 0.6667, 0.6667, 0.2411], ["H", 0.6667, 0.1667, 0.2411], ["H", 0.8333, 0.5, 0.2411], ["H", 0.0, 0.8333, 0.2411], ["H", 1.0, 0.3333, 0.2411], ["N", 0.8591, 0.754, 0.8023], ["Pr", 0.9898, 0.6243, 0.6283], ["N", 0.1038, 0.6066, 0.8003], ["Pr", 0.0013, 0.3153, 0.9297], ["O", 0.3987, 0.2033, 0.5993], ["N", 0.7853, 0.7446, 0.9014], ["O", 0.1866, 0.4216, 0.7692], ["La", 0.2954, 0.7636, 0.6951], ["N", 0.8088, 0.7699, 0.7003], ["Pr", 0.6969, 0.5248, 0.9269], ["N", 0.3938, 0.6855, 0.6013], ["O", 0.2817, 0.2518, 0.739], ["O", 0.2813, 0.5751, 0.6745], ["O", 0.794, 0.1737, 0.664], ["Pr", 0.5364, 0.8909, 0.6241], ["N", 0.1039, 0.0129, 0.8548], ["N", 0.671, 0.8458, 0.9565], ["O", 0.2034, 0.5138, 0.9134], ["Pr", 0.4371, 0.4389, 0.8578], ["Pr", 0.7493, 0.281, 0.7485], ["O", 0.839, 0.1953, 0.9633], ["O", 0.0833, 0.8334, 0.9127], ["N", 0.5212, 0.0982, 0.7404], ["La", 0.0137, 0.38, 0.6834], ["O", 0.6826, 0.8482, 0.6505], ["O", 0.2318, 0.8032, 0.8578], ["La", 0.7548, 0.3048, 0.8728], ["O", 0.1228, 0.3152, 0.5984], ["Pr", 0.1112, 0.5871, 0.7527], ["Pr", 0.6465, 0.0266, 0.938], ["O", 0.1777, 0.341, 0.9618], ["N", 0.5184, 0.4915, 0.7121], ["Pr", 0.2724, 0.6284, 0.8738], ["O", 0.3062, 0.6999, 0.9647], ["O", 0.9785, 0.3812, 0.7288], ["O", 0.5237, 0.4652, 0.8133], ["Pr", 0.5431, 0.1154, 0.684], ["Pr", 0.5327, 0.6498, 0.6802], ["La", 0.5061, 0.2352, 0.8053], ["N", 0.788, 0.6249, 0.6039], ["O", 0.0014, 0.6293, 0.6776], ["Pr", 0.2811, 0.0381, 0.7464], ["O", 0.8318, 0.5401, 0.7461], ["La", 0.4157, 0.4996, 0.7525], ["O", 0.801, 0.3952, 0.9165], ["O", 0.4781, 0.0302, 0.9654], ["O", 0.4196, 0.9871, 0.646], ["La", 0.3076, 0.8322, 0.8118], ["Pr", 0.9255, 0.8895, 0.9357], ["O", 0.0325, 0.9753, 0.7551], ["Pr", 0.6579, 0.8453, 0.8822], ["Pr", 0.0516, 0.9843, 0.8061], ["O", 0.7798, 0.9409, 0.8437], ["La", 0.0435, 0.1961, 0.7463], ["O", 0.4987, 0.4671, 0.961], ["Pr", 0.7539, 0.1002, 0.8137], ["N", 0.448, 0.4531, 0.6493], ["O", 0.3671, 0.0907, 0.9163], ["Pr", 0.8413, 0.8442, 0.6208], ["O", 0.4511, 0.8167, 0.9098], ["N", 0.4861, 0.6649, 0.8562], ["La", 0.234, 0.0128, 0.6249], ["O", 0.0431, 0.4491, 0.6379], ["Pr", 0.7424, 0.5239, 0.7015], ["O", 0.8023, 0.1123, 0.9005], ["Pr", 0.3027, 0.2462, 0.9338], ["O", 0.8491, 0.5315, 0.8549], ["N", 0.5358, 0.1782, 0.8478], ["O", 0.0364, 0.0081, 0.5983], ["Pr", 0.3131, 0.2818, 0.6913], ["O", 0.4638, 0.4216, 0.9055], ["La", 0.4162, 0.6201, 0.9381], ["N", 0.0587, 0.1916, 0.6929], ["O", 0.6139, 0.7195, 0.7653], ["O", 0.5444, 0.8957, 0.7978], ["O", 0.9055, 0.2681, 0.8455], ["N", 0.8289, 0.3653, 0.5919], ["Pr", 0.8958, 0.2341, 0.6192], ["N", 0.7454, 0.2944, 0.7936], ["Pr", 0.0977, 0.3909, 0.8127], ["Pr", 0.6343, 0.7282, 0.8129], ["O", 0.1626, 0.8083, 0.6008], ["O", 0.7877, 0.0643, 0.7365], ["O", 0.0795, 0.1564, 0.9156], ["O", 0.6477, 0.3458, 0.6676], ["O", 0.9758, 0.1543, 0.797], ["Pr", 0.5861, 0.3951, 0.6258], ["N", 0.7209, 0.0063, 0.5918], ["O", 0.022, 0.8512, 0.6452], ["O", 0.1618, 0.8008, 0.7276], ["O", 0.8508, 0.6789, 0.9615], ["N", 0.1647, 0.9984, 0.9732], ["Pr", 0.8654, 0.5431, 0.8086], ["O", 0.2095, 0.3925, 0.8536], ["N", 0.2851, 0.0137, 0.7952], ["O", 0.5415, 0.894, 0.6962], ["La", 0.2731, 0.8771, 0.9373], ["Pr", 0.2749, 0.4888, 0.6278], ["Pr", 0.0443, 0.8543, 0.6914], ["O", 0.2998, 0.0638, 0.6897], ["La", 0.3197, 0.037, 0.8707], ["O", 0.3459, 0.6783, 0.7348], ["Pr", 0.557, 0.8997, 0.7478], ["La", 0.0072, 0.1458, 0.8689], ["Pr", 0.8332, 0.7581, 0.7532], ["Pr", 0.8083, 0.0015, 0.6907], ["La", 0.9687, 0.7629, 0.8712]]}, "definitions": "The barrier for holes is the channel's valence edge less the insulator's, and that for electrons is the insulator's conduction edge less the channel's. By our own rule, the glass's valence edge passes over one filled level for every 20 anions, which in oxides usually puts it 0.2 to 0.7 eV under the highest, and with nitrogen can put it further. Its conduction edge passes over up to as many empty levels that are spread over fewer than ten atoms.", "run_times": ["r²SCAN and HSE06 on the channel's crystal in our DFT code (4 atoms): 11 s on 16 vCPUs (Intel Xeon).", "melt, quench and vibrations of the glass with PET-MAD, 6 runs (92 atoms): 854 to 1,510 s each on 4 vCPUs (AMD EPYC, Intel Xeon).", "r²SCAN relaxation of the glass in our DFT code, 6 runs (92 atoms): 516 to 866 s each on 16 vCPUs (AMD EPYC, Intel Xeon).", "levels of the glass in our DFT code, once with HSE06 and twice with dielectric-dependent PBE0, 6 runs (92 atoms): 494 to 630 s each on 16 vCPUs (Intel Xeon).", "melt and quench of the insulator on the channel with PET-MAD, 10 runs (275 atoms): 688 to 1,567 s each on 16 vCPUs (AMD EPYC, Intel Xeon).", "r²SCAN relaxation of the stack in our DFT code, 10 runs (365 atoms): 787 to 1,278 s each on 16 vCPUs (AMD EPYC, Intel Xeon)."]}